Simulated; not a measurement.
{"formula": "Li2Mg3Si2", "space_group": "R3m", "property": "relaxed structure and formation energy", "method": {"name": "r²SCAN", "program": "dft", "known_error": "On alloys and other crystals with few anions or none in our tests, it missed measured formation enthalpies by 0.05 eV per atom and volumes by 1.5% on average. Its competing phases and elements may have used any of our builds. Put on one zero, their energies agreed within 0.13 meV per atom in nine of ten, but about one magnetic run in fifty ended in another state."}, "notes": ["A learned potential took the relaxation's first steps, and DFT finished it. No distortion of lower symmetry was looked for, except any that an order of spins or orbitals brings, so the crystal may be unstable against one.", "The hull is built from a list of measured and predicted phases of these elements, in the same method. Most of those were relaxed by a learned potential and then loosely by DFT, which in a few left the potential's cell as it was.", "A label such as Li1 counts that element's sites, in the structure's order.", "The formation energy is relative to bcc Li, hcp Mg and diamond Si.", "Our list of phases has no other structure of this formula, so none was compared.", "The relaxed crystal is itself among the listed phases, one from the Materials Project."], "caution": "Some of these results are doubtful; see the notes after them.", "values": {"formation_energy_eV_per_atom": -0.237, "energy_above_hull_meV_per_atom": 11, "cohesive_energy_eV_per_atom": 2.75, "band_gap_eV": 0.23, "gap_is_direct": false, "least_direct_gap_eV": 0.99, "density_g_per_cm3": 1.86, "volume_Å3_per_atom": 18.28, "magnetic_order": "none", "dimensions_of_bonding": 3, "is_polar": true, "nearest_neighbours_Å": {"Li–Mg": 2.65, "Li–Si": 2.67, "Mg–Si": 2.71}, "neighbours": {"Li1": "5 Mg (1 at 2.65, 3 at 2.81 and 1 at 3.03 Å), 3 Li at 2.76 Å and 6 Si (3 at 3.05 and 3 at 3.23 Å)", "Li2": "4 Si (3 at 2.67 and 1 at 2.91 Å), 3 Li at 2.76 Å and 3 Mg at 3.08 Å", "Mg1": "4 Li (1 at 2.65 and 3 at 3.08 Å), 4 Si (1 at 2.77 and 3 at 2.79 Å) and 3 Mg at 3.08 Å", "Mg2": "4 Si at 2.72 Å, 3 Li at 2.81 Å and 3 Mg at 3.22 Å", "Mg3": "4 Si (1 at 2.71 and 3 at 2.81 Å), 1 Li at 3.03 Å and 6 Mg (3 at 3.08 and 3 at 3.22 Å)", "Si1": "7 Mg (3 at 2.72, 1 at 2.77 and 3 at 2.81 Å) and 4 Li (1 at 2.91 and 3 at 3.23 Å)", "Si2": "6 Li (3 at 2.67 and 3 at 3.05 Å) and 5 Mg (1 at 2.71, 1 at 2.72 and 3 at 2.79 Å)"}, "lowest_mixture_of_other_formulas": [{"formula": "Li2MgSi", "space_group": "P6_3mc", "share_of_atoms": 0.571, "formation_energy_eV_per_atom": -0.28, "structure_is_from": "our own calculations"}, {"formula": "Mg2Si", "space_group": "Fm-3m", "share_of_atoms": 0.429, "formation_energy_eV_per_atom": -0.204, "structure_is_from": "the Materials Project"}], "energy_above_that_mixture_meV_per_atom": 11}, "structure": {"cell": {"a": 4.482, "c": 22.063}, "sites": [["Li", "3a", 0, 0, 0], ["Li", "3a", 0, 0, 0.3773], ["Mg", "3a", 0, 0, 0.1201], ["Mg", "3a", 0, 0, 0.6167], ["Mg", "3a", 0, 0, 0.8628], ["Si", "3a", 0, 0, 0.2456], ["Si", "3a", 0, 0, 0.7399]], "relaxed_in": "r²SCAN", "before_relaxation": {"source": "a calculated one from the Materials Project", "space_group": "R3m", "cell": {"a": 4.476, "c": 22.007}, "sites": [["Li", "3a", 0, 0, 0], ["Li", "3a", 0, 0, 0.3765], ["Mg", "3a", 0, 0, 0.1202], ["Mg", "3a", 0, 0, 0.6175], ["Mg", "3a", 0, 0, 0.8631], ["Si", "3a", 0, 0, 0.2463], ["Si", "3a", 0, 0, 0.7404]]}}, "notes_on_the_results": {"notes": ["With a gap as narrow as this crystal's, r²SCAN can put the wrong valley lowest, as it does in Ge.", "No moments survive from a start with parallel spins.", "The band gap is indirect, from Γ to the zone-boundary point k = (0, 0.5, 1). The least direct gap lies at the zone-boundary point k = (0, 0.5, 1). Here k is in the reciprocal axes of the conventional cell.", "In r²SCAN, a gap as narrow as this crystal's is often half the real one, or less."]}, "run_times": {"relaxation_and_ground_state": ["r²SCAN single point, 2 runs (7 atoms): 6 s (75 k-points, spin-polarised) and 7 s (338 k-points) on 4 vCPUs (Intel Xeon 6975P-C).", "r²SCAN relaxation (7 atoms, 196 k-points, 5 steps): 9 s on 4 vCPUs (Intel Xeon Platinum 8488C).", "r²SCAN single point with band energies, 3 runs (7 atoms, 196 k-points): from 9 s (bands at 27 k-points) to 22 s (bands at 11 k-points) on 4 vCPUs, summing to 44 s.", "Together these used 4.4 vCPU-minutes."]}}